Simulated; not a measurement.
{"formula": "Ag2HgSiSe4", "space_group": "I-42m", "property": "surface energy and band edges", "of": {"face": "(1 0 3)", "terminations": ["half a plane of Ag, with Se at 0.40 Å beneath it as cut", "half a plane of Ag, with Se at 0.59 Å beneath it as cut"]}, "method": {"name": "r²SCAN+rVV10 on a slab", "program": "dft"}, "notes": ["The cut leaves half of one plane on each side, and a face that ends in a whole plane can have very different values.", "The cut breaks 6.5 Ag–Se (2.62 Å), 1.6 Hg–Se (2.70 Å) and 1.6 Si–Se (2.29 Å) bonds per nm², for the two new faces together.", "The slab's two sides differ, so its energy and stress are their means, and any pair of numbers is in the order of the terminations.", "The slab is bare and stoichiometric. A learned potential (PET-OMat) chose its cut.", "The values leave out spin–orbit coupling.", "The remaining notes are on the crystal's structure and ground state.", "The ground state's two gaps alone don't show whether spin–orbit coupling has inverted the bands.", "r²SCAN+rVV10 puts Cu's and Ag's filled d levels too high, so such a compound's gap is typically 0.6 to 1.1 eV too narrow, and can close."], "caution": "Some of these results are doubtful; see the notes after them.", "values": {"mean_surface_energy_J_per_m2": null, "ionisation_energy_eV": null, "electron_affinity_eV": null}, "structure": {"cell": {"a": 5.823, "c": 11.99}, "sites": [["Ag", "4d", 0, 0.5, 0.25], ["Hg", "2a", 0, 0, 0], ["Si", "2b", 0, 0, 0.5], ["Se", "8i", 0.2201, 0.2201, 0.3835]], "relaxed_in": "r²SCAN+rVV10", "starting_structure": "a calculated one, made by putting other elements into a structure from the Materials Project or the Crystallography Open Database and relaxing it with the learned potential PET-OMat", "slab": {"atoms": 96, "thickness_A": 19.8, "surface_cell": {"a": 10.99, "b": 11.65, "gamma": 74.6}}}, "ground_state": {"method": "r²SCAN+rVV10", "program": "dft", "energy_above_hull_meV_per_atom": 29, "magnetic_order": "none"}, "notes_on_the_results": {"notes": ["As cut, the slab seems to have an electric field inside, from a polar cut or from charge that passes between its sides, and it wasn't relaxed. Another termination of this face needn't have one. Such a field tilts a slab's levels, and makes its energy depend on its thickness. So its figures are unreliable, and none is given as a value."], "on_the_method": {"known_error": "None applies, since it gives no value."}}, "run_times": {"this_property": ["The learned potential PET-OMat, first guess at the structure, which DFT may not use (8 atoms): 9 s on 4 vCPUs (AMD EPYC).", "The learned potential PET-OMat, screening and relaxations of candidate slabs, 3 runs (at most 128 atoms): from 74 s (1 face) to 6.5 min (13 faces) on 16 vCPUs, summing to 11 min.", "r²SCAN+rVV10 relaxation in a fixed cell, 6 runs (cell with vacuum): from 32 s (32 atoms, 16 k-points, 5 steps) to 3.3 min (48 atoms, 12 k-points, 11 steps) on 16 vCPUs (AMD EPYC), summing to 11 min.", "r²SCAN+rVV10 single point, 16 runs: from 16 s (32 atoms, 6 k-points, cell with vacuum) to 6.5 min (96 atoms, 25 k-points, cell with vacuum) on 16 vCPUs (AMD EPYC), summing to 23 min.", "r²SCAN+rVV10 single point, 4 runs: from 20 s (8 atoms, 150 k-points) to 49 s (16 atoms, 105 k-points) on 4 vCPUs (AMD EPYC), summing to 2.0 min.", "r²SCAN+rVV10 single point with band energies, 2 runs (cell with vacuum): 46 s (32 atoms, 25 k-points, bands at 28 k-points) and 2.3 min (48 atoms, 15 k-points, bands at 22 k-points) on 16 vCPUs (AMD EPYC).", "r²SCAN+rVV10 single point with band energies, 2 runs (8 atoms, bands at 1 k-point): 9 s (5×5×5 k-mesh) and 10 s (75 k-points) on 4 vCPUs (AMD EPYC).", "HSE06 single point with band energies (8 atoms, 75 k-points, bands at 2 k-points): 50 s on 16 vCPUs (AMD EPYC).", "HSE06 single point, 3 runs: from 35 s (8 atoms, 75 k-points) to 16 min (32 atoms, 6 k-points, cell with vacuum) on 16 vCPUs (AMD EPYC), summing to 22 min.", "Together these used 19 vCPU-hours.", "These runs were for 5 cuts of its faces together."]}}